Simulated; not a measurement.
{"series": "Rh(CH2CHCHCH2)(Cp)* (Cp is cyclopentadienyl, C5H5), on the clean faces of conductors", "what_changes": "the face", "about": "These values are gathered from the members' own records, and the series may have further members that aren't given here. A pair of members is compared in the methods that have both. The methods disagree on it if two put it in opposite orders, each by more than any stated margin, and it's otherwise too close to tell if one is within that margin. Signs are counted likewise. A percentage is null where the mean size is within the margin. Agreement between methods doesn't show that they're right.", "quantities": [{"quantity": "the energy of Rh(CH2CHCHCH2)Cp(g) → Rh(CH2CHCHCH2)(Cp)*, in eV", "methods_and_checks": ["Plane-wave PAW DFT. rev-vdW-DF2 made the structures and vibrations, from starts that learned potentials proposed, and r²SCAN+rVV10, optB88-vdW and RPBE are single points on those structures. optB88-vdW is close kin to rev-vdW-DF2, so their agreement shows little, and RPBE has no dispersion, so it binds large fragments too weakly. A star marks what is adsorbed. Each fragment is alone in its cell on a clean face, where a film that grows is crowded and rough. Energies are electronic, with no zero-point energy unless they say so. Against 9 binding energies of H, O and small molecules on Ru, Rh and Ir, derived from measurements, the mean absolute error was 0.33 eV (29% of the mean size) in rev-vdW-DF2, 0.49 (43%) in r²SCAN+rVV10, 0.33 (29%) in optB88-vdW and 0.29 (25%) in RPBE. In rev-vdW-DF2, all of them were too strong. RPBE's error is mostly that of NH₃ and two alkanes, which it binds too weakly or not at all. In rev-vdW-DF2, 7 differences between them of over 0.2 eV (0.61 on average) were 25% off, and 100% had the right sign. So rev-vdW-DF2 missed our pass mark (0.2 eV and 25%, with differences under 50% off and 85% right in sign). Trends between faces are barely tested. No measured case had a halogen, a precursor or a large ligand, or was on Mo or a compound. In all 26 whole reactions that were checked against tabulated enthalpies (of metal halides, carbonyls and RuO₄), all four methods put the way from the gaseous precursor to the film too far uphill, by a mean 1.6 to 1.9 eV a molecule (47% to 57% of the mean size). Their spread doesn't show this error, and how it's shared among the steps is unknown."], "members": [{"member": "Rh(100)", "note": "It has a ring that lies on the slab, and holds its Rh by only one carbon, so it's well on the way to splitting.", "rev-vdW-DF2": -3.98, "r²SCAN+rVV10": -4.63, "optB88-vdW": -3.82, "RPBE": -1.25}, {"member": "Rh(111)", "note": "It has a ring that lies on the slab, and holds its Rh by only one carbon, so it's well on the way to splitting. In DFT 2 of its 5 starts didn't stay whole, and the lowest of those became Rh(CH2CHCHCH2)* + (Cp)*, so this minimum may be a high and short-lived one, whose energy is no guide to how strongly the face binds it.", "rev-vdW-DF2": -2.83, "r²SCAN+rVV10": -3.29, "optB88-vdW": -2.8, "RPBE": -0.57}, {"member": "Rh(211)", "rev-vdW-DF2": -3.84, "r²SCAN+rVV10": -4.38, "optB88-vdW": -3.79, "RPBE": -1.25}], "agreement": {"margin": 0.05, "all methods but RPBE": {"on_each_member's_sign": {"agree": 3, "disagree": 0}, "on_each_pair's_order": {"agree": 2, "disagree": 0, "too_close_to_tell": 1}}, "all methods": {"on_each_member's_sign": {"agree": 3, "disagree": 0}, "on_each_pair's_order": {"agree": 2, "disagree": 0, "too_close_to_tell": 1}}, "r²SCAN+rVV10 against rev-vdW-DF2": {"on_each_member's_sign": {"agree": 3, "disagree": 0}, "on_each_pair's_order": {"agree": 3, "disagree": 0}, "mean_difference": -0.55, "mean_absolute_difference_as_percent_of_the_mean_size": 15.5, "mean_absolute_difference_in_changes_between_members_as_percent_of_their_mean_size": 16.5}, "optB88-vdW against rev-vdW-DF2": {"on_each_member's_sign": {"agree": 3, "disagree": 0}, "on_each_pair's_order": {"agree": 2, "disagree": 0, "too_close_to_tell": 1}, "mean_difference": 0.08, "mean_absolute_difference_as_percent_of_the_mean_size": 2.3, "mean_absolute_difference_in_changes_between_members_as_percent_of_their_mean_size": 11.3}, "RPBE against rev-vdW-DF2": {"on_each_member's_sign": {"agree": 3, "disagree": 0}, "on_each_pair's_order": {"agree": 2, "disagree": 0, "too_close_to_tell": 1}, "mean_difference": 2.53, "mean_absolute_difference_as_percent_of_the_mean_size": 71.2, "mean_absolute_difference_in_changes_between_members_as_percent_of_their_mean_size": 40.9}}}]}